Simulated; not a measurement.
{"formula": "Ti2FeNiPt2Ga2", "space_group": "P-4m2", "property": "electric field gradients and quadrupole couplings", "method": {"name": "r²SCAN", "program": "our DFT code", "known_error": "These runs use our DFT code's usual PAW data, as the ground state did."}, "notes": ["The gradients are for atoms at rest. Vzz is the tensor's principal value of largest size. A coupling is the size of eQVzz/h, for the isotope's tabulated quadrupole moment Q (Stone, IAEA, INDC(NDS)-0833, 2021). A site's number counts its element's sites in the structure's order.", "Spin–orbit coupling is left out, which can move the gradients at and beside Pt. In our tests it moved some heavy elements' by next to nothing, and Bi's in Bi₂Se₃ by over half.", "The gradients are those of the magnetic state, whose order, uneven filling of the orbitals or slight distortion can give a site a gradient or an asymmetry that the structure's symmetry forbids. Where it makes a site's atoms differ, the largest is given. An NQR line leaves out the hyperfine field of that order, which would split it.", "The remaining notes are on the crystal's structure and ground state.", "r²SCAN puts the magnetic metals Cr, Fe and Co too low in energy beside many of their compounds, so one that has been made can seem unstable, most of all where that element is among its competing phases.", "r²SCAN can give a metal moments that are too large, or that the real one lacks, and can choose the wrong order."], "caution": "Some of these results are doubtful; see the notes after them.", "values": {"sites": {"Ti": {"Vzz_1e21_V_per_m2": -0.81, "asymmetry": 0.9, "isotope": "49Ti", "quadrupole_coupling_size_MHz": 4.86, "highest_NQR_line_MHz": 0.952}, "Fe": {"Vzz_1e21_V_per_m2": 0.21, "asymmetry": 0.0}, "Ni": {"Vzz_1e21_V_per_m2": 0.07, "asymmetry": 0.0, "isotope": "61Ni", "quadrupole_coupling_size_MHz": 0.27, "highest_NQR_line_MHz": 0.135}, "Pt1": {"Vzz_1e21_V_per_m2": 5.04, "asymmetry": 0.0, "Vzz_axis": "along c"}, "Pt2": {"Vzz_1e21_V_per_m2": -4.71, "asymmetry": 0.0, "Vzz_axis": "along c"}, "Ga": {"Vzz_1e21_V_per_m2": -0.76, "asymmetry": 0.67, "isotope": "69Ga", "quadrupole_coupling_size_MHz": 3.14, "highest_NQR_line_MHz": 1.69}}}, "structure": {"cell": {"a": 4.284, "c": 6.088}, "sites": [["Ti", "2g", 0, 0.5, 0.2504], ["Fe", "1a", 0, 0, 0], ["Ni", "1c", 0.5, 0.5, 0.5], ["Pt", "1b", 0.5, 0.5, 0], ["Pt", "1d", 0, 0, 0.5], ["Ga", "2g", 0, 0.5, 0.7498]], "relaxed_in": "r²SCAN", "starting_structure": "a calculated one from the Open Quantum Materials Database"}, "ground_state": {"method": "r²SCAN", "program": "our DFT code", "energy_above_hull_meV_per_atom": 43, "magnetic_order": "antiferromagnetic"}, "notes_on_the_results": {"notes": ["By Löwdin's projections in our DFT code, Pt1's d orbitals hold 8.90 electrons, and dxy + dx²−y² − (dxz + dyz)/2 − dz² is −0.03, with z along the axis of Vzz; Pt2's d orbitals hold 8.93 electrons, and dxy + dx²−y² − (dxz + dyz)/2 − dz² is +0.03, with z along the axis of Vzz. These counts move charge from anions to cations, so they compare only between sites with like neighbours, and to about 0.03 electron. A positive imbalance makes Vzz more positive, but uneven p orbitals, which aren't counted, often outweigh it.", "The gradient at Pt1 and Pt2 is what is left of large parts that cancel.", "The gradient at Ni is less sure than the known error says. In our repeats of gradients over 0.3 × 10²¹ V/m² that passed our other checks, our DFT code's and VASP's sizes differed by over a quarter at 17 of 48 sites of Ni, against 4% of the sites of most other elements.", "At Ti, Fe, Ni and Ga, a coarser mesh of k-points may change the gradient by up to a quarter, or by 0.04 × 10²¹ V/m² where it is small.", "We haven't compared a gradient at Pt1 and Pt2 with measurement, so the known error doesn't cover it.", "Where the asymmetry is near 1, Vzz's sign and axis say little."]}, "run_times": {"this_property": ["Our DFT code, r²SCAN single point with electric field gradients (16 atoms, 864 k-points, spin-polarised): 2.3 min on 16 vCPUs (Intel Xeon).", "Our DFT code, r²SCAN single point with electric field gradients on a coarser k-mesh as a check (16 atoms, 392 k-points, spin-polarised): 4.8 min on 4 vCPUs (Intel Xeon).", "Our DFT code, r²SCAN single point (16 atoms, 392 k-points, spin-polarised): 84 s on 16 vCPUs (AMD EPYC).", "Together these used 78 vCPU-minutes."]}}